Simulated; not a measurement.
{"formula": "Ti6WRu5", "space_group": "Immm", "property": "relaxed structure and formation energy", "method": {"name": "r²SCAN", "program": "dft", "known_error": "On alloys and other crystals with few anions or none in our tests, it missed measured formation enthalpies by 0.05 eV per atom and volumes by 1.5% on average. Its competing phases and elements may have used any of our builds. Put on one zero, their energies agreed within 0.13 meV per atom in nine of ten, but about one magnetic run in fifty ended in another state."}, "notes": ["A learned potential took the relaxation's first steps, and DFT finished it. No distortion of lower symmetry was looked for, except any that an order of spins or orbitals brings, so the crystal may be unstable against one.", "The values with spin–orbit coupling rest on a further run, with no atom moved. All the others leave it out.", "The hull is built from a list of measured and predicted phases of these elements, in the same method. Most of those were relaxed by a learned potential and then loosely by DFT, which in a few left the potential's cell as it was.", "In our tests the cohesive energies of 22 transition metals missed by 0.4 eV per atom on average, and a compound carries its elements' errors in proportion.", "The states at the Fermi level are averaged over about 0.1 eV.", "A label such as Ti1 counts that element's sites, in the structure's order.", "The formation energy is relative to ω-Ti (lower in r²SCAN than its usual form), bcc W and hcp Ru.", "Our list of phases has no other structure of this formula, so none was compared."], "structure": {"cell": {"a": 4.359, "b": 6.159, "c": 13.073}, "sites": [["Ti", "4g", 0, 0.2514, 0], ["Ti", "8l", 0, 0.2498, 0.3329], ["W", "2b", 0, 0.5, 0.5], ["Ru", "2c", 0.5, 0.5, 0], ["Ru", "4i", 0, 0, 0.1681], ["Ru", "4j", 0.5, 0, 0.3331]], "relaxed_in": "r²SCAN", "before_relaxation": {"source": "a calculated one from the Alexandria database", "space_group": "Immm", "cell": {"a": 4.371, "b": 6.194, "c": 13.151}, "sites": [["Ti", "4g", 0, 0.2511, 0], ["Ti", "8l", 0, 0.2499, 0.3332], ["W", "2b", 0, 0.5, 0.5], ["Ru", "2c", 0.5, 0.5, 0], ["Ru", "4i", 0, 0, 0.1681], ["Ru", "4j", 0.5, 0, 0.3331]]}}, "values": {"formation_energy_eV_per_atom": -0.674, "energy_above_hull_meV_per_atom": 39, "cohesive_energy_eV_per_atom": 6.3, "band_gap_eV": 0.0, "states_at_fermi_level_per_eV_per_atom": 0.47, "unenhanced_sommerfeld_coefficient_mJ_per_K2_per_mol_of_atoms": 1.11, "density_g_per_cm3": 9.24, "volume_Å3_per_atom": 14.62, "magnetic_order": "none", "formation_energy_with_spin_orbit_eV_per_atom": -0.671, "band_gap_with_spin_orbit_eV": 0.0, "states_at_fermi_level_with_spin_orbit_per_eV_per_atom": 0.48, "dimensions_of_bonding": 3, "is_polar": false, "nearest_neighbours_Å": {"Ti–Ru": 2.65, "Ti–W": 2.67}, "neighbours": {"Ti1": "6 Ru (2 at 2.66, 2 at 2.67 and 2 at 2.69 Å), 2 W at 2.67 Å and 6 Ti (1 at 3.06, 4 at 3.09 and 1 at 3.10 Å)", "Ti2": "7 Ru (1 at 2.65, 1 at 2.66 and 5 at 2.67 Å), 1 W at 2.67 Å and 6 Ti (2 at 3.07, 2 at 3.08 and 2 at 3.09 Å)", "W": "8 Ti at 2.67 Å and 6 Ru (2 at 3.08 and 4 at 3.10 Å)", "Ru1": "8 Ti (4 at 2.66 and 4 at 2.67 Å), 2 W at 3.08 Å and 4 Ru at 3.08 Å", "Ru2": "8 Ti (2 at 2.65, 4 at 2.67 and 2 at 2.69 Å), 4 Ru (2 at 3.07 and 2 at 3.08 Å) and 2 W at 3.10 Å", "Ru3": "8 Ti (2 at 2.66 and 6 at 2.67 Å) and 6 Ru (2 at 3.07 and 4 at 3.08 Å)"}, "lowest_mixture_of_other_formulas": [{"formula": "TiRu", "space_group": "Pm-3m", "share_of_atoms": 0.583, "formation_energy_eV_per_atom": -0.839, "structure_is_from": "the Materials Project"}, {"formula": "Ti3Ru2", "space_group": "I4/mmm", "share_of_atoms": 0.312, "formation_energy_eV_per_atom": -0.688, "structure_is_from": "our own calculations"}, {"formula": "TiW4", "space_group": "R-3m", "share_of_atoms": 0.104, "formation_energy_eV_per_atom": -0.085, "structure_is_from": "our own calculations"}], "energy_above_that_mixture_meV_per_atom": 39}, "notes_on_the_results": {"notes": ["No lower state came from starting with parallel or opposed spins."]}, "run_times": {"relaxation_and_ground_state": ["The learned potential PET-MAD, first guess at the structure, which DFT may not use (12 atoms): 11 s on 4 vCPUs (Intel Xeon).", "r²SCAN single point, 9 runs (12 atoms): from 12 s (200 k-points, light settings) to 27 s (480 k-points) on 4 vCPUs (AMD EPYC), summing to 2.6 min.", "r²SCAN single point, 4 runs (24 atoms, spin-polarised, light settings): from 19 s (100 k-points) to 30 s (120 k-points) on 16 vCPUs (AMD EPYC), summing to 99 s.", "r²SCAN relaxation, 2 runs (12 atoms): 9 s (192 k-points, 5 steps) and 12 s (480 k-points, 4 steps) on 16 vCPUs (AMD EPYC).", "r²SCAN single point with band energies (12 atoms, 243 k-points, bands at 220 k-points): 14 s on 16 vCPUs (AMD EPYC).", "r²SCAN single point with density of states (12 atoms, 135 k-points, 1,080-point k-mesh for the density of states): 11 s on 16 vCPUs (AMD EPYC).", "r²SCAN+SOC single point with density of states (12 atoms, 135 k-points, 1,080-point k-mesh for the density of states): 38 s on 16 vCPUs (AMD EPYC).", "Together these used 60 vCPU-minutes."]}}